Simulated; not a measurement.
{"formula": "SrIr3Si2", "space_group": "P6/mmm", "property": "plasma frequency and Fermi velocity", "method": {"name": "r²SCAN", "program": "The DFT code and BoltzTraP2 26.3.1", "known_error": "In our tests on 28 metals, its plasma frequencies missed the measured ones by 13% in the median and were mostly too high, most of all in the magnets Fe and FeSn, at 1.7 and 2.6 times the measured."}, "notes": ["BoltzTraP2 interpolated the bands from 6912 irreducible k-points. The sums over the Fermi surface are at 300 K, without spin–orbit coupling. The plasma frequency is Drude's, unscreened. All electrons are taken to have one mean free path λ, which isn't calculated. Correlations that make electrons heavier are left out."], "values": {"plasma_frequency_eV": 6.01, "rms_fermi_velocity_1e5_m_per_s": 8.14, "resistivity_times_mean_free_path_1e-16_ohm_m2": 12.0, "lowest_plasma_frequency_eV": 3.47, "highest_plasma_frequency_eV": 9.18, "resistivity_times_mean_free_path_along_best_axis_1e-16_ohm_m2": 5.6, "resistivity_times_mean_free_path_along_worst_axis_1e-16_ohm_m2": 28.3}, "structure": {"cell": {"a": 5.685, "c": 3.601}, "sites": [["Sr", "1a", 0, 0, 0], ["Ir", "3g", 0.5, 0, 0.5], ["Si", "2c", "1/3", "2/3", 0]], "relaxed_in": "r²SCAN", "starting_structure": "a calculated one from the Open Quantum Materials Database"}, "ground_state": {"method": "r²SCAN", "program": "dft", "energy_above_hull_meV_per_atom": 21, "magnetic_order": "none"}, "notes_on_the_results": {"notes": ["The plasma frequency is 3.47 eV in the ab plane and 9.18 along c, with a root mean square of 6.01. On their own k-mesh, these sums have 0.35 states per eV and atom at the Fermi level.", "The resistivity times λ is 28.3 × 10⁻¹⁶ Ω m² in the ab plane and 5.60 along c, with a harmonic mean of 12.0.", "The remaining notes are on the crystal's structure and ground state.", "The crystal lies 21 meV per atom above another structure of this formula, one built by analogy with a form of PrIr₃Si₂, in space group Imma."]}, "run_times": {"this_property": ["r²SCAN single point with band energies, 7 runs (6 atoms, 539 k-points): from 16 s (bands at 70 k-points) to 23 s (bands at 320 k-points) on 4 vCPUs, summing to 2.4 min.", "r²SCAN single point with band energies, 8 runs (6 atoms, 539 k-points): from 5 s (bands at 390 k-points) to 19 s (bands at 1,728 k-points) on 16 vCPUs (AMD EPYC), summing to 1.8 min.", "BoltzTraP2, band interpolation and Boltzmann transport, 5 runs (6 atoms, 4 bands): from 8 s (70 irreducible k-points) to 61 s (2,652 irreducible k-points) on 4 vCPUs (AMD EPYC), summing to 1.7 min.", "BoltzTraP2, band interpolation and Boltzmann transport (6 atoms, 4 bands, 6,912 irreducible k-points): 5.3 min on 32 vCPUs (AMD EPYC).", "Together these used 3.6 vCPU-hours."]}}